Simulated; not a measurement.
{"formula": "YAlSe3", "space_group": "Pm", "property": "spin–orbit splittings at the band edges", "method": {"name": "r²SCAN with spin–orbit coupling", "program": "dft", "known_error": "In our tests on 11 semiconductors with no atom heavier than tellurium, r²SCAN's split-off energies were typically 5% under the measured ones (in Carrier and Wei, arXiv:cond-mat/0403409), while its gaps are usually too narrow, and its spin splittings have had only one test against measurement (Sakano et al., arXiv:1205.3005)."}, "notes": ["The bands, and so the gap, were made self-consistent with spin–orbit coupling, with no atom moved.", "Coordinates of k are in the reciprocal axes of the conventional cell.", "The remaining notes are on the crystal's structure and ground state.", "The gap in r²SCAN+rVV10 is typically 20 to 30% too narrow, by our tests."], "structure": {"cell": {"a": 7.236, "b": 3.883, "c": 9.793, "beta": 93.71}, "sites": [["Y", "1a", 0, 0, 0], ["Y", "1a", 0.3061, 0, 0.3614], ["Al", "1b", 0.0765, 0.5, 0.7204], ["Al", "1b", 0.7497, 0.5, 0.3478], ["Se", "1a", 0.2615, 0, 0.787], ["Se", "1a", 0.7037, 0, 0.2007], ["Se", "1b", 0.0466, 0.5, 0.4724], ["Se", "1b", 0.2189, 0.5, 0.1473], ["Se", "1b", 0.5251, 0.5, 0.506], ["Se", "1b", 0.8054, 0.5, 0.8431]], "relaxed_in": "r²SCAN+rVV10", "starting_structure": "a calculated one from the Alexandria database"}, "values": {"r²SCAN_gap_without_the_coupling_eV": 1.95, "r²SCAN_gap_with_the_coupling_eV": 1.87, "valence_top_at": "near k = (0, 0.01, 0)", "conduction_bottom_at": "Γ", "valence_spin_splitting_meV": 10, "valence_spin_splitting_coefficient_α_eV_Å": 0.3, "conduction_spin_splitting_meV": 0, "conduction_spin_splitting_coefficient_α_eV_Å": 0.07}, "ground_state": {"method": "r²SCAN+rVV10", "program": "dft", "energy_above_hull_meV_per_atom": 30, "magnetic_order": "none"}, "notes_on_the_results": {"notes": ["Without the coupling, neither edge is a threefold level that lies clear of the other bands, so no split-off energy is given.", "Spins at the valence edge: the band's two branches lie 9.9 meV apart. The edge lies 0.017 Å⁻¹ from Γ, where time reversal makes them meet, and 1.8 meV higher than the band there. Near Γ they part by 2αk, with a linear coefficient α of 0.30 eV Å along [0 1 0] and next to nothing across it. The spins keep mostly to one axis, roughly along [1 0 3]. Their component along it makes up 100% of their squared length, with each direction of k weighted by its splitting squared. Rashba's pattern makes up 54% of the spins' squared length, with the same weights.", "Spins at the conduction edge: the band's two branches lie within 1 meV of each other. Near Γ they part by 2αk, with a linear coefficient α of 0.07 eV Å along [1 0 1], under 0.05 along [0 1 0], and next to nothing at right angles to both. The spins turn the opposite way to k as k goes round the point, in Dresselhaus's pattern. Their component along any one axis makes up at most 82% of their squared length, with each direction of k weighted by its splitting squared. Rashba's pattern makes up 15% of the spins' squared length, with the same weights."]}, "run_times": {"this_property": ["r²SCAN single point, 2 runs (10 atoms): 12 s (36 k-points) and 23 s (140 k-points) on 4 vCPUs (AMD EPYC).", "r²SCAN single point with band energies (10 atoms, 36 k-points, bands at 101 k-points): 11 s on 16 vCPUs (AMD EPYC).", "r²SCAN single point with band energies, 2 runs (10 atoms, 36 k-points): 12 s (bands at 10 k-points) and 18 s (bands at 30 k-points) on 4 vCPUs (AMD EPYC).", "r²SCAN+SOC single point with band energies (10 atoms, 36 k-points, with a search for the band edges over many further k-points): 48 s on 16 vCPUs (AMD EPYC).", "Together these used 20 vCPU-minutes."]}}